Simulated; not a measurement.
{"series": "The cleavage of hcp Cd", "what_changes": "the plane", "about": "These values are gathered from the members' own records, and the series may have further members that aren't given here. A pair of members is compared in the methods that have both. The methods disagree on it if two put it in opposite orders, each by more than any stated margin, and it's otherwise too close to tell if one is within that margin. Signs are counted likewise. A percentage is null where the mean size is within the margin. Agreement between methods doesn't show that they're right.", "quantities": [{"quantity": "the lowest relaxed work of separation, in J/m²", "methods_and_checks": ["The work of separation is the energy to part the crystal at a cut, per unit area, and so is the sum of the two new faces' energies. The rigid one moves the two sides apart with no atom relaxed, and the traction is its slope with the opening. r²SCAN relaxed a member in VASP 6.6.1 (a patched build), and any other functional is a single point on its structures, strained to its own lattice but for HSE06 and r²SCAN+rVV10. The main method missed its check against published measurements, most of them taken from abstracts or at second hand: Griffith's toughness was off by 64% (1.3 MPa√m) at the median of 12 measured planes of metallic crystals, and too low in 9, as plastic flow adds to the real one, and the order was right in 60% of the pairs whose measurements differ by over 30%. The plane of lowest toughness was one that is seen to cleave most readily in 36 of 47 crystals."], "members": [{"member": "(0 0 0 1)", "r2SCAN": 0.565, "PBEsol": 0.677, "RPBE": 0.273, "r2SCAN+rVV10": 0.929}, {"member": "(1 0 -1 0)", "note": "The narrow slab's relaxation reaches its held middle, whose bonds changed by up to 6.1% and whose forces reach 0.4 eV/Å. So a thicker slab may give a lower work. The wider slab's relaxation reaches its held middle, whose bonds changed by up to 9.1% and whose forces reach 0.3 eV/Å. So a thicker slab may give a lower work.", "r2SCAN": 1.147, "PBEsol": 1.193, "RPBE": 0.566, "r2SCAN+rVV10": 1.55}], "agreement": {"margin": 0.03, "all methods": {"on_each_member's_sign": {"agree": 2, "disagree": 0}, "on_each_pair's_order": {"agree": 1, "disagree": 0}}, "PBEsol against r2SCAN": {"on_each_member's_sign": {"agree": 2, "disagree": 0}, "on_each_pair's_order": {"agree": 1, "disagree": 0}, "mean_difference": 0.079, "mean_absolute_difference_as_percent_of_the_mean_size": 9.2, "mean_absolute_difference_in_changes_between_members_as_percent_of_their_mean_size": 11.3}, "RPBE against r2SCAN": {"on_each_member's_sign": {"agree": 2, "disagree": 0}, "on_each_pair's_order": {"agree": 1, "disagree": 0}, "mean_difference": -0.436, "mean_absolute_difference_as_percent_of_the_mean_size": 51.0, "mean_absolute_difference_in_changes_between_members_as_percent_of_their_mean_size": 49.7}, "r2SCAN+rVV10 against r2SCAN": {"on_each_member's_sign": {"agree": 2, "disagree": 0}, "on_each_pair's_order": {"agree": 1, "disagree": 0}, "mean_difference": 0.384, "mean_absolute_difference_as_percent_of_the_mean_size": 44.8, "mean_absolute_difference_in_changes_between_members_as_percent_of_their_mean_size": 6.7}}}, {"quantity": "the rigid work of separation, in J/m²", "methods_and_checks": ["The work of separation is the energy to part the crystal at a cut, per unit area, and so is the sum of the two new faces' energies. The rigid one moves the two sides apart with no atom relaxed, and the traction is its slope with the opening. r²SCAN relaxed a member in VASP 6.6.1 (a patched build), and any other functional is a single point on its structures, strained to its own lattice but for HSE06 and r²SCAN+rVV10. The main method missed its check against published measurements, most of them taken from abstracts or at second hand: Griffith's toughness was off by 64% (1.3 MPa√m) at the median of 12 measured planes of metallic crystals, and too low in 9, as plastic flow adds to the real one, and the order was right in 60% of the pairs whose measurements differ by over 30%. The plane of lowest toughness was one that is seen to cleave most readily in 36 of 47 crystals."], "members": [{"member": "(0 0 0 1)", "r2SCAN": 0.566, "PBEsol": 0.676, "RPBE": 0.272, "r2SCAN+rVV10": 0.935}, {"member": "(1 0 -1 0)", "note": "The narrow slab's relaxation reaches its held middle, whose bonds changed by up to 6.1% and whose forces reach 0.4 eV/Å. So a thicker slab may give a lower work. The wider slab's relaxation reaches its held middle, whose bonds changed by up to 9.1% and whose forces reach 0.3 eV/Å. So a thicker slab may give a lower work.", "r2SCAN": 1.374, "PBEsol": 1.367, "RPBE": 0.702, "r2SCAN+rVV10": 1.757}], "agreement": {"margin": 0.03, "all methods": {"on_each_member's_sign": {"agree": 2, "disagree": 0}, "on_each_pair's_order": {"agree": 1, "disagree": 0}}, "PBEsol against r2SCAN": {"on_each_member's_sign": {"agree": 2, "disagree": 0}, "on_each_pair's_order": {"agree": 1, "disagree": 0}, "mean_difference": 0.0515, "mean_absolute_difference_as_percent_of_the_mean_size": 6.0, "mean_absolute_difference_in_changes_between_members_as_percent_of_their_mean_size": 14.5}, "RPBE against r2SCAN": {"on_each_member's_sign": {"agree": 2, "disagree": 0}, "on_each_pair's_order": {"agree": 1, "disagree": 0}, "mean_difference": -0.483, "mean_absolute_difference_as_percent_of_the_mean_size": 49.8, "mean_absolute_difference_in_changes_between_members_as_percent_of_their_mean_size": 46.8}, "r2SCAN+rVV10 against r2SCAN": {"on_each_member's_sign": {"agree": 2, "disagree": 0}, "on_each_pair's_order": {"agree": 1, "disagree": 0}, "mean_difference": 0.376, "mean_absolute_difference_as_percent_of_the_mean_size": 38.8, "mean_absolute_difference_in_changes_between_members_as_percent_of_their_mean_size": 1.7}}}, {"quantity": "the peak of the rigid traction, in GPa", "methods_and_checks": ["The work of separation is the energy to part the crystal at a cut, per unit area, and so is the sum of the two new faces' energies. The rigid one moves the two sides apart with no atom relaxed, and the traction is its slope with the opening. r²SCAN relaxed a member in VASP 6.6.1 (a patched build), and any other functional is a single point on its structures, strained to its own lattice but for HSE06 and r²SCAN+rVV10. The main method missed its check against published measurements, most of them taken from abstracts or at second hand: Griffith's toughness was off by 64% (1.3 MPa√m) at the median of 12 measured planes of metallic crystals, and too low in 9, as plastic flow adds to the real one, and the order was right in 60% of the pairs whose measurements differ by over 30%. The plane of lowest toughness was one that is seen to cleave most readily in 36 of 47 crystals."], "members": [{"member": "(0 0 0 1)", "r2SCAN": 3.2, "PBEsol": 4.17, "RPBE": 2.03, "r2SCAN+rVV10": 4.3}, {"member": "(1 0 -1 0)", "note": "The narrow slab's relaxation reaches its held middle, whose bonds changed by up to 6.1% and whose forces reach 0.4 eV/Å. So a thicker slab may give a lower work. The wider slab's relaxation reaches its held middle, whose bonds changed by up to 9.1% and whose forces reach 0.3 eV/Å. So a thicker slab may give a lower work.", "r2SCAN": 9.52, "PBEsol": 9.16, "RPBE": 5.21, "r2SCAN+rVV10": 10.6}], "agreement": {"margin": 0.3, "all methods": {"on_each_member's_sign": {"agree": 2, "disagree": 0}, "on_each_pair's_order": {"agree": 1, "disagree": 0}}, "PBEsol against r2SCAN": {"on_each_member's_sign": {"agree": 2, "disagree": 0}, "on_each_pair's_order": {"agree": 1, "disagree": 0}, "mean_difference": 0.305, "mean_absolute_difference_as_percent_of_the_mean_size": 10.5, "mean_absolute_difference_in_changes_between_members_as_percent_of_their_mean_size": 21.0}, "RPBE against r2SCAN": {"on_each_member's_sign": {"agree": 2, "disagree": 0}, "on_each_pair's_order": {"agree": 1, "disagree": 0}, "mean_difference": -2.74, "mean_absolute_difference_as_percent_of_the_mean_size": 43.1, "mean_absolute_difference_in_changes_between_members_as_percent_of_their_mean_size": 49.7}, "r2SCAN+rVV10 against r2SCAN": {"on_each_member's_sign": {"agree": 2, "disagree": 0}, "on_each_pair's_order": {"agree": 1, "disagree": 0}, "mean_difference": 1.09, "mean_absolute_difference_as_percent_of_the_mean_size": 17.1, "mean_absolute_difference_in_changes_between_members_as_percent_of_their_mean_size": 0.3}}}, {"quantity": "Griffith's toughness at its least, in MPa√m", "methods_and_checks": ["The work of separation is the energy to part the crystal at a cut, per unit area, and so is the sum of the two new faces' energies. The rigid one moves the two sides apart with no atom relaxed, and the traction is its slope with the opening. r²SCAN relaxed a member in VASP 6.6.1 (a patched build), and any other functional is a single point on its structures, strained to its own lattice but for HSE06 and r²SCAN+rVV10. The main method missed its check against published measurements, most of them taken from abstracts or at second hand: Griffith's toughness was off by 64% (1.3 MPa√m) at the median of 12 measured planes of metallic crystals, and too low in 9, as plastic flow adds to the real one, and the order was right in 60% of the pairs whose measurements differ by over 30%. The plane of lowest toughness was one that is seen to cleave most readily in 36 of 47 crystals."], "members": [{"member": "(0 0 0 1)", "r2SCAN": 0.151}, {"member": "(1 0 -1 0)", "note": "The narrow slab's relaxation reaches its held middle, whose bonds changed by up to 6.1% and whose forces reach 0.4 eV/Å. So a thicker slab may give a lower work. The wider slab's relaxation reaches its held middle, whose bonds changed by up to 9.1% and whose forces reach 0.3 eV/Å. So a thicker slab may give a lower work.", "r2SCAN": 0.288}]}]}